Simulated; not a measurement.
{"formula": "CmHSe", "space_group": "P-6m2", "property": "relaxed structure and formation energy", "method": {"name": "r²SCAN", "program": "dft", "known_error": "On compounds of Pa to Cm in our tests, with or without rVV10, it missed over 50 measured formation enthalpies by 0.07 to 0.08 eV per atom and 147 volumes by 2.2% on average."}, "notes": ["DFT took every step of the relaxation. No distortion of lower symmetry was looked for, except any that an order of spins or orbitals brings, so the crystal may be unstable against one.", "The values with spin–orbit coupling rest on a further run, with no atom moved and the spins started along c. All the others leave it out. With Pa to Cm we haven't tested the coupling's effect on the formation energy against measurement, and it can differ much between functionals and between programs.", "The hull is built from a list of measured and predicted phases of these elements, in the same method. Most of those were relaxed by a learned potential and then loosely by DFT, which in a few left the potential's cell as it was.", "In our tests the cohesive energies of Th to Cm missed by up to 1 eV per atom.", "The density takes Cm's mass number as 247.", "The formation energy leaves out zero-point energy, which matters with so much hydrogen.", "Nearly all the compounds of Cm from which the hull is built are copies of like elements' compounds, so a missing competing phase is likelier than usual.", "Curium has no stable isotope, so this crystal is radioactive.", "Its gap is called direct or indirect in the zone of the magnetic cell, which is 4 times as large as the crystal's primitive cell and folds its bands.", "The gap in r²SCAN is typically 20 to 30% too narrow, by our tests.", "With spin–orbit coupling a gap in r²SCAN is usually too narrow, so it needn't be nearer the real one than the gap without.", "r²SCAN can choose the wrong magnetic order, or give one to a crystal that really has none."], "structure": {"cell": {"a": 3.924, "c": 3.998}, "sites": [["Cm", "1a", 0, 0, 0], ["H", "1c", "1/3", "2/3", 0], ["Se", "1f", "2/3", "1/3", 0.5]], "relaxed_in": "r²SCAN", "before_relaxation": {"source": "a guess, made by putting other elements into another crystal's structure, with its cell estimated from like compounds, by learned potentials and a fit to DFT's volumes", "space_group": "P-6m2", "cell": {"a": 3.925, "c": 4.002}, "sites": [["Cm", "1a", 0, 0, 0], ["H", "1c", "1/3", "2/3", 0], ["Se", "1f", "2/3", "1/3", 0.5]]}}, "values": {"formation_energy_eV_per_atom": -1.555, "energy_above_hull_meV_per_atom": 0, "cohesive_energy_eV_per_atom": 4.44, "band_gap_eV": 1.78, "gap_is_direct": false, "least_direct_gap_eV": 2.27, "density_g_per_cm3": 10.18, "volume_Å3_per_atom": 17.78, "magnetic_order": "antiferromagnetic", "kind_of_order_is_decided_in_this_method": true, "net_moment_μB_per_formula_unit": 0.0, "formation_energy_with_spin_orbit_eV_per_atom": -1.541, "band_gap_with_spin_orbit_eV": 1.62, "dimensions_of_bonding": 3, "is_polar": false, "nearest_neighbours_Å": {"Cm–H": 2.27, "Cm–Se": 3.02}, "neighbours": {"Cm": "3 H at 2.27 Å and 6 Se at 3.02 Å", "H": "3 Cm at 2.27 Å", "Se": "6 Cm at 3.02 Å"}, "shortest_distances_of_other_pairs_Å": {"Cm–Cm": 3.92}, "lowest_mixture_of_other_formulas": [{"formula": "Cm2H4Se", "space_group": "R-3m", "share_of_atoms": 0.583, "formation_energy_eV_per_atom": -1.029, "structure_is_by_analogy": true}, {"formula": "Cm2Se3", "space_group": "Pnma", "share_of_atoms": 0.417, "formation_energy_eV_per_atom": -2.061, "structure_is_by_analogy": true}], "energy_above_that_mixture_meV_per_atom": -96}, "notes_on_the_results": {"notes": ["Through its 3 H and 6 Se, Cm shares faces with 8 Cm, and corners with 12 Cm.", "The formation energy is relative to antiferromagnetic distorted double hcp Cm, H₂ molecules and trigonal Se.", "Another structure of this formula, one built by analogy with a form of CeHSe, in space group P6_3/mmc, lies 11 meV per atom above the crystal.", "The relaxed crystal is itself among the listed phases, one built by analogy with a form of GdHSe."]}, "run_times": {"relaxation_and_ground_state": ["r²SCAN single point, 10 runs (spin-polarised): from 8 s (3 atoms, 6×6×6 k-mesh) to 2.1 min (6 atoms, 864 k-points) on 4 vCPUs (Intel Xeon), summing to 6.9 min.", "r²SCAN single point (12 atoms, 432 k-points, spin-polarised): 41 s on 16 vCPUs (AMD EPYC).", "r²SCAN relaxation (3 atoms, 448 k-points, spin-polarised, 4 steps): 53 s on 4 vCPUs (Intel Xeon).", "r²SCAN single point with band energies, 2 runs (12 atoms, 432 k-points, spin-polarised): 56 s (bands at 55 k-points) and 1.9 min (bands at 8 k-points) on 16 vCPUs.", "r²SCAN single point with band energies (12 atoms, 32 k-points, bands at 11 k-points, spin-polarised): 64 s on 4 vCPUs (Intel Xeon).", "r²SCAN+SOC single point with band energies, 2 runs (12 atoms, 32 k-points): 81 s (bands at 11 k-points) and 1.9 min (with a search for the band edges over many further k-points) on 16 vCPUs.", "Together these used 2.4 vCPU-hours."]}}